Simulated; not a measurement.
{"formula": "CaRuO4", "space_group": "Pbcn", "property": "effective masses", "method": {"name": "r²SCAN without spin–orbit coupling or phonons, as the bare bands' conductivity masses, averaged over each edge's carriers at 300 K", "program": "The DFT code and BoltzTraP2 26.3.1", "known_error": "We have no test on magnets or on bands as narrow as its electrons' and holes', whose masses depend strongly on the functional, and whose real carriers often hop as small polarons."}, "notes": ["A carrier's mass is the harmonic mean over directions.", "The distance to the next band is the least at one k-point, among the states within 0.1 eV of the edge.", "The moments are held in their order, which a real crystal may have lost at 300 K. Another order, even of nearly the same energy, can halve or double a heavy mass.", "Coordinates of k are in the reciprocal axes of the conventional cell.", "The remaining notes are on the crystal's structure and ground state.", "r²SCAN can choose the wrong magnetic order, or give one to a crystal that really has none."], "caution": "Some of these results are doubtful; see the notes after them.", "values": {"electron_mass_mₑ": 7.9, "electron_masses_by_direction_mₑ": {"along c": 5.9, "along a": 7.3, "along b": 13}, "electron_density_of_states_mass_mₑ": 8.5, "effective_density_of_conduction_states_at_300_K_per_cm3": 6.2e+20, "conduction_bottom_at": "near k = (0.5, 0.5, 0.32)", "distance_to_the_next_conduction_band_of_its_spin_eV": 0.0, "hole_mass_mₑ": 4.8, "hole_masses_by_direction_mₑ": {"along c": 2.1, "along a": 12, "along b": 13}, "hole_density_of_states_mass_mₑ": 6.5, "effective_density_of_valence_states_at_300_K_per_cm3": 4.2e+20, "valence_top_at": "zone-boundary point k = (0, 0, 0.5)", "distance_to_the_next_valence_band_of_its_spin_eV": 0.0}, "structure": {"cell": {"a": 5.239, "b": 12.071, "c": 4.989}, "sites": [["Ca", "4c", 0, 0.1454, 0.25], ["Ru", "4c", 0, 0.4151, 0.25], ["O", "8d", 0.2172, 0.4659, 0.514], ["O", "8d", 0.1938, 0.3124, 0.0898]], "relaxed_in": "r²SCAN", "starting_structure": "a calculated one from the Open Quantum Materials Database"}, "ground_state": {"method": "r²SCAN", "program": "dft", "energy_above_hull_meV_per_atom": 3, "magnetic_order": "antiferromagnetic"}, "notes_on_the_results": {"notes": ["The gap of these bands, 0.85 eV, is well under HSE06's, 2.12, so their edges may be other states than the real ones, or have other shapes.", "The remaining notes are on the crystal's structure and ground state.", "Without a U, the gap in r²SCAN of a compound with moments on an open d shell can be several times too narrow.", "The ground state leaves out spin–orbit coupling, which is strong on Ru, and can change or remove the moments, and with them the order and any gap."]}, "run_times": {"this_property": ["r²SCAN single point with band energies, 6 runs (24 atoms, 150 k-points, spin-polarised): from 26 s (bands at 1 k-point) to 2.2 min (bands at 320 k-points) on 16 vCPUs (AMD EPYC), summing to 8.0 min.", "BoltzTraP2, band interpolation and Boltzmann transport (24 atoms, 16 bands, 449 irreducible k-points): 5 s on 4 vCPUs (AMD EPYC).", "Together these used 2.1 vCPU-hours."]}}